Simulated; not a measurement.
{"what": "The passage of one Zn atom through monolayer h-BN with a four-atom hole (one N and its three neighbours).", "series": ["Metals through monolayer h-BN with a four-atom hole (one N and its three neighbours) (the metal changes)", "Zn through openings in monolayer h-BN (the opening changes)"], "method": "Plane-wave PAW DFT in our DFT code, with a smooth cutoff about 510 eV, Gaussian smearing of 0.01 eV, a dipole correction and a search for lower electronic states at each minimum and top. Structures, and every value that names no other method, are from r²SCAN+rVV10 on Γ alone, at its own lattice constant. The values of HSE06+rVV10, rev-vdW-DF2, RPBE are single points at those structures, and not their own minima or saddles. HSE06's rVV10 has our DFT code's own fitted damping. RPBE has no dispersion. The periodic cell is neutral, with one guest, and the sheet free-standing, with no substrate, metal film or field. Energies are static, with no zero-point or thermal terms, and with collinear spin and no spin–orbit coupling.", "search": "The learned potential PET-MAD-S 1.6 proposed the structures: it dropped the atom on up to ten spots of each face (or of one, where they're alike) and put it at 16 random places in the sheet, all within 3.1 Å of the defect's middle, and relaxed 1 way through, of which 1 had its minima relaxed in DFT. The minima and tops given here were then relaxed in r²SCAN+rVV10, with every atom free and the cell fixed, the tops by a climbing elastic band. The atom was also dropped into the widest channel in r²SCAN+rVV10 itself. The path is the lowest over all those hops, which may be joined through copies by symmetry. Hops that looked far lower than the highest weren't climbed. No path was tried on which the atom stays behind in place of one of the sheet's, so a lower route may exist.", "lab_check": "The barriers are unchecked, as we found no measured one for a metal's passage through a known opening. Against related measurements, mostly on supported sheets or bulk crystals, r²SCAN+rVV10 missed two of our marks. Taking a top under the free atom's energy plus 0.3 eV as passable, it gave 4 of 5 reported outcomes (3 of them inferred with DFT's help), but not the only one that was blocked, Au at bilayer silica. For K on graphene it gave a binding 46% (0.46 eV) stronger, and a height just over 7% lower, than those on graphite, against marks of 25% and 7%. It met our marks on 6 bond lengths in graphene's holes (1.2% off on average; 4 are EXAFS fits of N-doped carbon powders) and on adatoms' sites and magnetism (5 of 6 right, but not Co's site).", "known_errors": "The search can miss a lower path or minimum. A second one, with other random starts and twice the effort, moved 5 of 58 random cases' barriers by over 0.1 eV: one down by 0.4 eV (53%), and four up by 8 to 14%. Another learned potential led DFT to a barrier over 0.1 eV lower in 2 of 27 (by 4 to 5%), and to such a deeper minimum in 1 of 28 (by 7% of its binding). Cells about twice as large moved 10 barriers by 0.05 eV on average (1.5% of their mean, but 45% of the smallest), and their binding energies by up to 7%, though the cases that depend most on the k-mesh weren't among them. In 4 cases VASP, on the same structures, differed by up to 0.02 eV in the barrier (at most 8%) and up to 0.13 eV in the binding energy (29% of that one).", "definitions": "A minimum counts if the guest has pulled none of the sheet's atoms from its place and lies within 3.9 Å of the defect's axis, or else only where no other was found. A landing is the lowest such one that an atom dropped from that side relaxed into, which can lie within the sheet, or at which the proposed paths stopped at over 0.5 Å from the middle on that side, if the way from there has the same top. A barrier is the path's top over that landing, so it leaves out the energy to get away again afterwards. The binding energy is the free atom's and the empty sheet's, less that of the deepest minimum that counts, which needn't lie on the path. A height is over the sheet's middle plane, as that lies about the atom. The solid metal is hcp Zn.", "empty_sheet": {"cell": "B33N35", "unstrained_lattice_constant_A": 2.499, "faces_are_alike": true, "widest_straight_channel_radius_to_the_nuclei_A": 2.3, "buckling_A": 0.0, "cell_moment_muB": {"r²SCAN+rVV10": 0.0, "HSE06+rVV10": 0.0, "rev-vdW-DF2": 0.0, "RPBE": 0.0}, "highest_filled_and_lowest_empty_level_from_the_upper_vacuum_eV": {"r²SCAN+rVV10": [-5.93, -3.62], "HSE06+rVV10": [-6.51, -3.04]}, "about": "This is the lowest form that was found from starts near the plain cut. One whose atoms have hopped to other sites could be lower.", "largest_move_as_the_opening_relaxed_A": 0.48}, "free_atom_moment_muB": {"r²SCAN+rVV10": 0.0, "HSE06+rVV10": 0.0, "rev-vdW-DF2": 0.0, "RPBE": 0.0}, "outcome": "From above the atom relaxes as far as it does from below, so no barrier was found on the way in. What holds it back is the depth of its minimum. In r²SCAN+rVV10 the opening holds the atom 4.2 eV more tightly than the perfect sheet does, so getting away costs more than passing.", "energies": {"barrier_from_above_eV": {"r²SCAN+rVV10": 0.0}, "binding_energy_eV": {"r²SCAN+rVV10": 4.31, "HSE06+rVV10": 3.99, "rev-vdW-DF2": 2.63, "RPBE": 2.04}, "deepest_minimum_over_the_solid_metal_eV": {"r²SCAN+rVV10": -2.63}, "deepest_minimum_over_an_adatom_on_the_perfect_sheet_eV": {"r²SCAN+rVV10": -4.17, "HSE06+rVV10": -3.85, "rev-vdW-DF2": -2.51, "RPBE": -2.14}}, "agreement": {"binding_energy": "The 4 functionals span 2.27 eV (53% of r²SCAN+rVV10's value), and agree on the sign."}, "landing_from_above": {"height_A": -0.06, "nearest_neighbours_A": {"N": [1.96, 1.99, 2.14]}, "guest_hirshfeld_moment_muB": 0.08, "guest_bader_charge_e": 1.21, "largest_move_of_a_sheet_atom_A": 0.95, "cell_moment_muB": {"r²SCAN+rVV10": 2.0, "HSE06+rVV10": 2.0, "rev-vdW-DF2": 2.0, "RPBE": 2.0}, "highest_filled_and_lowest_empty_level_from_the_upper_vacuum_eV": {"r²SCAN+rVV10": [-6.04, -5.43], "HSE06+rVV10": [-6.56, -5.26]}}, "structures": {"about": "Cartesian positions in Å, from r²SCAN+rVV10, of the guest and of 24 of the sheet's atoms about its way.", "cell": [[14.996, 0.0, 0.0], [-7.498, 12.987, 0.0], [0.0, 0.0, 14.0]], "empty": ["B -2.51 2.80 0.00", "N -1.40 1.83 0.00", "B 1.17 -3.57 0.00", "N 2.45 -4.28 0.00", "N 0.89 -2.13 0.00", "N 2.29 0.29 0.00", "B 0.00 2.41 0.00", "N 1.40 1.83 0.00", "N 0.00 4.07 0.00", "B 3.66 -3.52 0.00", "B 2.09 -1.20 0.00", "N 3.52 -2.03 0.00", "B 3.68 0.77 0.00", "B 2.51 2.80 0.00", "N 3.78 2.18 0.00", "N -2.45 -4.28 0.00", "N -3.52 -2.03 0.00", "B -3.68 0.77 0.00", "N -2.29 0.29 0.00", "N -3.78 2.18 0.00", "B -1.17 -3.57 0.00", "N 0.00 -4.37 0.00", "B -2.09 -1.20 0.00", "N -0.89 -2.12 0.00"], "landing_from_above": ["Zn 0.35 -0.80 0.04", "B -2.53 2.87 0.03", "N -1.28 2.21 0.10", "B 1.29 -3.65 0.43", "N 2.54 -4.38 0.38", "N 1.41 -2.27 0.78", "N 2.39 -0.11 0.13", "B -0.03 2.83 -0.21", "N 1.22 2.29 -0.56", "N -0.01 4.31 -0.11", "B 3.79 -3.65 0.33", "B 2.57 -1.50 0.41", "N 3.81 -2.22 0.32", "B 3.62 0.66 -0.03", "B 2.49 2.88 -0.30", "N 3.70 2.12 -0.16", "N -2.45 -4.27 -0.09", "N -3.72 -2.12 -0.17", "B -3.79 0.76 -0.16", "N -2.60 0.02 -0.40", "N -3.79 2.19 -0.02", "B -1.18 -3.50 -0.01", "N 0.03 -4.30 0.17", "B -2.44 -1.39 -0.20", "N -1.18 -2.05 -0.15"]}, "run_times": ["relaxation with r²SCAN+rVV10 in our DFT code (2 atoms): 4 s on 8 vCPUs (AMD EPYC).", "starting structures, relaxed by the learned potential PET-MAD-S 1.6 (68 atoms): 63 s on 4 vCPUs (AMD EPYC).", "r²SCAN+rVV10 relaxations in our DFT code, with searches for lower electronic states, 23 runs (68 to 69 atoms): 26 to 330 s each on 16 vCPUs (AMD EPYC, Intel Xeon).", "a search for resting places and paths, by the learned potential PET-MAD-S 1.6 (69 atoms): 143 s on 8 vCPUs (Intel Xeon).", "single points in our DFT code, with searches for lower electronic states, by r²SCAN+rVV10, rev-vdW-DF2, RPBE, 3 runs (1 to 69 atoms): 21 to 454 s each on 16 vCPUs (AMD EPYC, Intel Xeon).", "HSE06+rVV10 single point in our DFT code, started from r²SCAN+rVV10's, with searches for lower electronic states (69 atoms): 1,054 s on 16 vCPUs (AMD EPYC).", "HSE06+rVV10 single point in our DFT code, started from r²SCAN+rVV10's, with searches for lower electronic states, 2 runs (1 to 68 atoms): 16 to 19 s each on one H200.", "r²SCAN+rVV10 relaxation of the solid metal in our DFT code (2 atoms): 8 s on 8 vCPUs (AMD EPYC)."]}